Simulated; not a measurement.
{"material": "amorphous SiO₂/largely crystalline HfO₂ with an oxide layer of 75% Nb and 25% Ac", "family": "dipole layers between amorphous silica and largely crystalline hafnia", "design": {"dopant": "Ac", "codopant": "Nb", "share": 75}, "added_cations_1e14_per_cm2": {"Ac": 1.81, "Nb": 5.44}, "method": "Learned potentials made this structure. NEP89 quenched the two films, and PET-MAD relaxed them, and then, with every mass set to 25 u, melted the middle of the stack at 5000 K, held it at 3200 K for 4.5 ps, cooled it to 1400 K in 9 ps and then to 100 K, and relaxed it. r²SCAN at 500 eV (PAW, Γ point, dipole correction) then relaxed it for up to 12 steps, towards 0.12 eV/Å. Atoms tagged 0 stayed where the potentials put them, and those tagged 2 moved as one body. The undoped stacks' and crystalline oxides' values were calculated beforehand in the DFT code, with the same PAW files. A threshold shift is the vacuum step of a blank, which is the same stack with a layer of HfO₂, less this stack's.", "check_against_measurements": "This method missed its check: for six elements, differences between mean shifts were 0.32 V off, where 0.25 was allowed and predicting no change gives 0.44. That supports a large change's direction, and not its size. The other quantities are unchecked. No measured shift was compared for Ac. No measured shift was compared for Nb.", "limits": "There is no silicon channel, gate metal or fixed charge, and the layer was put at the interface by hand. The potentials have no explicit long-range electrostatics. PET-MAD's energies favour large dipoles more than r²SCAN's do, so it probably exaggerates differences between layers. The slab's free faces can set its gap. The melt's height is fixed by an assumed volume for each oxide, which the added thickness mostly repeats.", "note": "This is one small glass. Its step scatters from glass to glass by 0.6 to 1.2 V, depending on the layer, so only the mean of many is a prediction. A state's shares are as the DFT code divides it among the atoms, and another division would give other shares.", "zero_of_the_shifts": "The blank only adds HfO₂ to HfO₂, which should shift nothing, yet its vacuum step lies 0.26 ± 0.05 V from that of the stack with no layer, for an unknown cause. So the zero of these shifts is unsure by about that much, and those from the blank were mostly more negative than the measured ones. This layer's mean shift is negative from the blank and positive from the stack with no layer, so the calculation doesn't show which way it moves a threshold.", "threshold_shift_of_all_cells_V": {"mean": -0.181, "standard_error": 0.074, "cells": 128, "mean_from_the_stack_with_no_layer": 0.084}, "r2SCAN": {"vacuum_step_hafnia_less_silica_eV": -2.115, "slab_gap_eV": 3.093, "highest_filled_state_shares": {"O": 0.92, "Si": 0.08, "Hf": 0.0, "Nb": 0.0, "Ac": 0.0}, "lowest_empty_state_shares": {"O": 0.34, "Si": 0.01, "Hf": 0.13, "Nb": 0.53, "Ac": 0.0}, "threshold_shift_V": 0.826, "largest_force_left_eV_per_angstrom": 0.078, "dopants": {"Ac": {"effective_coordination_number": 6.39, "oxygen_bond_angstrom": 2.585, "share_of_its_oxygens_on_Si": 0.2, "share_of_its_oxygens_on_Hf": 0.73}, "Nb": {"effective_coordination_number": 4.62, "oxygen_bond_angstrom": 1.912, "share_of_its_oxygens_on_Si": 0.24, "share_of_its_oxygens_on_Hf": 0.68}}, "Si_O_Si_bridges": 41, "oxygens_on_one_Si": 13, "O_O_bonds": 0}, "structure_from_the_learned_potentials": {"cell_angstrom": [10.5, 10.5, 30.0], "elements": "O O O Si O Si Si Si Si O O O Si O O Si O O Si O Si O O Si O Si O Si O Si O O O O O Si O O Si O Si O O O O O O Si O O O O O O O Si O Si Si Si Si O Si O O O O O Si O O O O Hf O Hf Hf O O O O O O O O O Hf Hf O O O Hf O Hf O O O O Hf O Hf O O O Hf O Hf Hf O O O O Hf Hf Hf O Hf Hf O Hf O O O Hf Hf Hf O O O Hf O Hf O O O O O O O O Hf O O O O Nb O O Nb O O O Nb O Ac Nb O Nb O O Nb Ac O O O O O O O O", "tags": "10100111100101111100001100001000111111010101001000010001111010110101010022122122122221112121112222212211211121221221111211112212122111212111122211111111111111111111111111", "positions_angstrom": [[5.217, 6.2, 11.831], [8.64, 5.703, 7.66], [2.396, 9.849, 9.092], [5.654, 4.928, 6.851], [6.681, 10.021, 8.96], [5.915, 0.916, 9.254], [1.598, 4.202, 12.123], [3.806, 5.963, 11.34], [1.764, 4.919, 9.349], [6.353, 4.644, 8.297], [8.553, 8.902, 7.542], [2.396, 2.784, 12.12], [1.719, 0.686, 8.641], [9.303, 9.835, 10.013], [8.359, 7.724, 9.745], [10.381, 4.84, 14.655], [4.662, 0.322, 10.107], [0.565, 1.029, 12.569], [2.967, 1.622, 6.072], [2.766, 3.223, 5.761], [8.082, 9.222, 9.04], [2.188, 3.916, 8.13], [0.823, 8.094, 10.082], [1.8, 1.354, 11.6], [8.873, 7.211, 5.513], [7.969, 4.474, 8.507], [9.904, 9.843, 5.501], [2.728, 4.519, 6.715], [8.885, 1.85, 11.496], [0.227, 0.651, 6.042], [0.451, 7.987, 6.883], [4.494, 1.259, 5.579], [7.052, 3.418, 12.372], [0.473, 4.276, 13.245], [8.247, 4.126, 10.066], [2.316, 8.332, 9.484], [1.425, 1.498, 10.013], [9.686, 7.699, 12.006], [8.563, 2.838, 6.119], [5.069, 9.515, 12.476], [8.208, 5.837, 6.09], [6.675, 1.987, 10.162], [2.876, 1.287, 7.666], [2.822, 0.137, 11.856], [8.455, 3.114, 7.733], [5.592, 3.574, 5.985], [3.914, 5.354, 17.455], [9.53, 8.482, 6.329], [0.432, 0.506, 7.658], [6.58, 5.996, 6.042], [1.726, 0.815, 5.38], [2.634, 5.444, 12.336], [4.114, 5.325, 6.976], [0.811, 6.047, 8.669], [7.326, 1.817, 5.704], [9.732, 8.278, 10.522], [8.985, 10.077, 13.149], [4.059, 9.81, 11.231], [3.528, 1.81, 16.047], [1.43, 6.865, 7.417], [9.472, 1.068, 12.796], [1.761, 5.754, 6.266], [7.719, 2.884, 11.017], [0.98, 4.321, 10.614], [8.563, 4.352, 5.434], [1.258, 8.611, 13.745], [5.712, 1.647, 7.818], [3.489, 8.302, 10.672], [5.797, 2.002, 6.247], [0.238, 3.874, 15.873], [2.737, 7.598, 8.047], [9.898, 2.016, 5.738], [8.146, 3.128, 22.806], [9.619, 10.128, 24.191], [2.843, 10.269, 19.48], [9.621, 3.128, 24.191], [1.782, 8.377, 23.088], [0.326, 7.007, 18.722], [0.415, 4.876, 24.559], [2.895, 6.627, 22.803], [1.009, 2.26, 18.78], [5.616, 6.629, 22.609], [8.474, 1.379, 24.62], [3.223, 4.878, 24.617], [8.143, 6.631, 22.807], [4.532, 1.451, 20.126], [6.512, 1.553, 17.86], [7.288, 2.825, 14.231], [0.414, 8.378, 24.562], [3.805, 8.637, 14.84], [5.615, 10.128, 22.61], [8.218, 10.359, 20.135], [10.11, 9.334, 15.789], [10.185, 6.96, 20.611], [0.368, 3.127, 22.603], [5.663, 1.377, 24.566], [2.897, 3.128, 22.803], [8.474, 8.38, 24.62], [4.369, 3.126, 24.193], [9.248, 3.624, 19.277], [7.032, 1.379, 23.095], [3.222, 1.378, 24.616], [1.013, 4.957, 20.766], [8.405, 6.373, 20.076], [7.034, 4.879, 23.093], [3.746, 0.776, 14.84], [5.926, 6.787, 20.533], [0.889, 10.131, 20.444], [0.366, 10.126, 22.604], [6.751, 4.762, 20.907], [0.366, 6.628, 22.604], [8.475, 4.88, 24.619], [7.796, 4.844, 18.974], [7.03, 8.379, 23.096], [1.784, 4.876, 23.088], [1.747, 1.488, 20.995], [5.072, 3.471, 20.493], [6.541, 8.318, 17.37], [6.168, 4.478, 14.932], [4.366, 10.127, 24.194], [9.75, 1.058, 20.618], [9.114, 1.937, 14.151], [8.448, 8.357, 17.708], [5.028, 9.984, 20.491], [1.783, 1.378, 23.087], [9.62, 6.628, 24.191], [8.698, 4.66, 14.444], [5.664, 4.877, 24.564], [3.33, 3.386, 19.331], [4.367, 6.626, 24.194], [5.618, 3.127, 22.609], [9.727, 8.378, 13.845], [1.531, 8.248, 20.972], [6.137, 9.594, 15.828], [3.222, 8.378, 24.615], [9.592, 8.882, 20.543], [0.414, 1.379, 24.559], [6.863, 1.037, 20.952], [3.828, 3.307, 15.545], [6.228, 1.136, 13.964], [0.222, 2.993, 20.462], [2.894, 10.128, 22.804], [8.143, 10.129, 22.807], [5.662, 8.378, 24.568], [6.195, 6.718, 18.587], [2.243, 7.724, 14.989], [4.358, 8.085, 20.28], [8.16, 5.497, 17.073], [4.419, 5.135, 15.772], [0.188, 6.444, 14.812], [0.313, 9.99, 18.421], [3.104, 5.986, 14.826], [7.509, 5.891, 15.407], [4.474, 1.49, 17.377], [10.096, 1.796, 16.682], [10.373, 8.522, 17.431], [6.311, 3.316, 18.834], [2.849, 1.632, 18.86], [6.059, 9.888, 18.693], [2.15, 1.515, 16.82], [5.16, 10.148, 14.301], [2.717, 6.42, 19.249], [6.822, 8.65, 20.962], [1.75, 7.943, 16.799], [7.38, 2.302, 16.317], [8.272, 0.765, 18.341], [4.364, 5.356, 20.563], [5.805, 6.717, 16.016], [3.172, 5.617, 9.885], [8.091, 7.504, 14.762]]}, "structure_after_r2SCAN": {"cell_angstrom": [10.5, 10.5, 30.0], "elements": "O O O Si O Si Si Si Si O O O Si O O Si O O Si O Si O O Si O Si O Si O Si O O O O O Si O O Si O Si O O O O O O Si O O O O O O O Si O Si Si Si Si O Si O O O O O Si O O O O Hf O Hf Hf O O O O O O O O O Hf Hf O O O Hf O Hf O O O O Hf O Hf O O O Hf O Hf Hf O O O O Hf Hf Hf O Hf Hf O Hf O O O Hf Hf Hf O O O Hf O Hf O O O O O O O O Hf O O O O Nb O O Nb O O O Nb O Ac Nb O Nb O O Nb Ac O O O O O O O O", "tags": "10100111100101111100001100001000111111010101001000010001111010110101010022122122122221112121112222212211211121221221111211112212122111212111122211111111111111111111111111", "positions_angstrom": [[5.305, 6.238, 11.694], [8.64, 5.703, 7.66], [2.4, 9.857, 9.091], [5.654, 4.928, 6.851], [6.681, 10.021, 8.96], [5.91, 0.919, 9.251], [1.596, 4.258, 12.152], [3.883, 5.912, 11.295], [1.768, 4.926, 9.346], [6.353, 4.644, 8.297], [8.553, 8.902, 7.542], [2.31, 2.8, 12.172], [1.719, 0.686, 8.641], [9.313, 9.861, 9.978], [8.364, 7.74, 9.758], [10.279, 5.13, 14.604], [4.658, 0.349, 10.124], [0.462, 1.104, 12.571], [2.967, 1.622, 6.072], [2.766, 3.223, 5.761], [8.082, 9.222, 9.04], [2.188, 3.916, 8.13], [0.831, 8.097, 10.068], [1.714, 1.391, 11.608], [8.873, 7.211, 5.513], [7.969, 4.474, 8.507], [9.904, 9.843, 5.501], [2.728, 4.519, 6.715], [8.869, 1.997, 11.443], [0.227, 0.651, 6.042], [0.451, 7.987, 6.883], [4.494, 1.259, 5.579], [6.957, 3.543, 12.281], [0.46, 4.505, 13.246], [8.25, 4.194, 10.059], [2.331, 8.34, 9.484], [1.399, 1.513, 10.006], [9.694, 7.826, 12.007], [8.563, 2.838, 6.119], [4.981, 9.654, 12.546], [8.208, 5.837, 6.09], [6.655, 2.02, 10.139], [2.876, 1.287, 7.666], [2.752, 0.183, 11.852], [8.455, 3.114, 7.733], [5.592, 3.574, 5.985], [3.746, 5.735, 17.276], [9.53, 8.482, 6.329], [0.432, 0.506, 7.658], [6.58, 5.996, 6.042], [1.726, 0.815, 5.38], [2.777, 5.365, 12.335], [4.114, 5.325, 6.976], [0.811, 6.047, 8.669], [7.326, 1.817, 5.704], [9.746, 8.318, 10.497], [8.805, 10.267, 13.079], [4.009, 9.866, 11.246], [3.303, 2.209, 15.966], [1.43, 6.865, 7.417], [9.365, 1.239, 12.777], [1.761, 5.754, 6.266], [7.668, 2.967, 10.969], [0.996, 4.372, 10.637], [8.563, 4.352, 5.434], [1.145, 8.964, 13.738], [5.712, 1.647, 7.818], [3.479, 8.357, 10.691], [5.797, 2.002, 6.247], [0.116, 4.238, 15.876], [2.737, 7.598, 8.047], [9.898, 2.016, 5.738], [7.715, 3.615, 22.76], [9.189, 10.614, 24.144], [2.508, 10.768, 19.424], [9.19, 3.614, 24.144], [1.351, 8.864, 23.041], [-0.038, 7.395, 18.665], [-0.016, 5.362, 24.512], [2.464, 7.114, 22.756], [0.688, 2.685, 18.733], [5.185, 7.116, 22.563], [8.043, 1.865, 24.573], [2.792, 5.364, 24.571], [7.713, 7.117, 22.76], [4.179, 1.919, 20.056], [6.252, 1.997, 17.806], [7.145, 3.122, 14.172], [-0.016, 8.865, 24.515], [3.612, 9.034, 15.009], [5.184, 10.614, 22.563], [7.847, 10.845, 20.157], [9.926, 9.623, 15.718], [9.859, 7.44, 20.561], [-0.062, 3.613, 22.556], [5.232, 1.864, 24.52], [2.466, 3.614, 22.756], [8.044, 8.866, 24.573], [3.938, 3.613, 24.146], [8.906, 4.081, 19.255], [6.602, 1.865, 23.048], [2.791, 1.865, 24.57], [0.68, 5.413, 20.739], [8.099, 6.81, 20.087], [6.603, 5.365, 23.046], [3.513, 1.118, 14.808], [5.503, 7.243, 20.48], [0.528, 10.614, 20.374], [-0.065, 10.613, 22.557], [6.387, 5.235, 20.87], [-0.064, 7.115, 22.558], [8.045, 5.367, 24.572], [7.47, 5.33, 18.944], [6.6, 8.866, 23.05], [1.354, 5.362, 23.041], [1.377, 1.953, 20.975], [4.757, 3.912, 20.42], [6.26, 8.696, 17.33], [6.029, 4.818, 14.811], [3.935, 10.614, 24.147], [9.392, 1.538, 20.59], [8.953, 2.156, 14.09], [8.155, 8.752, 17.599], [4.628, 10.418, 20.377], [1.352, 1.864, 23.04], [9.189, 7.115, 24.144], [8.594, 4.953, 14.392], [5.233, 5.363, 24.517], [3.016, 3.873, 19.225], [3.936, 7.113, 24.147], [5.188, 3.613, 22.562], [9.612, 8.609, 13.787], [1.146, 8.75, 20.932], [5.976, 9.985, 15.788], [2.791, 8.864, 24.569], [9.222, 9.355, 20.438], [-0.016, 1.865, 24.512], [6.481, 1.554, 20.92], [3.638, 3.68, 15.402], [5.99, 1.484, 13.954], [-0.132, 3.448, 20.408], [2.463, 10.614, 22.757], [7.712, 10.615, 22.76], [5.232, 8.864, 24.522], [5.944, 7.088, 18.553], [2.061, 8.084, 15.022], [3.976, 8.516, 20.087], [7.963, 5.859, 17.032], [4.262, 5.505, 15.602], [0.085, 6.74, 14.718], [0.03, 10.425, 18.335], [2.989, 6.422, 14.65], [7.368, 6.204, 15.33], [4.221, 1.924, 17.323], [9.83, 2.144, 16.643], [10.1, 8.908, 17.401], [6.013, 3.768, 18.772], [2.546, 2.108, 18.765], [5.745, 10.326, 18.638], [1.909, 1.983, 16.752], [4.951, 10.481, 14.292], [2.344, 6.637, 19.057], [6.4, 9.117, 20.93], [1.472, 8.24, 16.82], [7.172, 2.679, 16.267], [7.968, 1.192, 18.355], [4.008, 5.788, 20.53], [5.668, 7.061, 15.915], [3.176, 5.638, 9.864], [7.954, 7.784, 14.642]]}, "run_times": ["melt and quench of 2 cells with the learned potential PET-MAD, 64 runs (170 atoms): 3,037 to 6,193 s each on 4 vCPUs (AMD EPYC, Intel Xeon).", "r²SCAN relaxation, 128 runs (170 atoms): 350 to 2,711 s each on 16 vCPUs (AMD EPYC, Intel Xeon).", "HSE06 single point, 4 runs (170 atoms): 1,071 to 3,193 s each on 16 vCPUs (AMD EPYC, Intel Xeon)."]}